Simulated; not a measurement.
{"material": "amorphous ErTaO₄ on monolayer WS₂", "family": "amorphous insulators on monolayer channels", "design": {"channel": "WS2", "host": "Ta", "guest": "Er", "share": 0.5, "nitrogen": 0}, "what": "one periodic stack of amorphous ErTaO₄ and monolayer WS₂, with two interfaces", "formula": "Er18Ta18W12H8O76S24", "method": "A stack is periodic, with one perfect trigonal prismatic sheet of 12 formula units between the two faces of a film of the insulator. The film was melted and quenched alone by the learned potential PET-MAD, with every mass set to 25 u, and four hydrogens on each face, which extra anions balance (two H₂O in an oxide). Restraints kept it within 21 Å, the anions apart, and each hydrogen on an anion near its face. That potential, with D3's dispersion, laid the sheet on the film and set the stack's height. Then r²SCAN+rVV10 relaxed its atoms for up to about eight steps at Γ, and r²SCAN at one other k-point lined up the sheet and the film's middle by the potentials at their atoms. The insulator's edges are medians over 6 cells of the glass alone, which PET-MAD quenched and r²SCAN relaxed. They are from PBE0 with 1/ε∞ of exact exchange, in one snapshot of PET-MAD's zero-point and 300 K vibrations. The sheet is cut from the 2H crystal, as r²SCAN+rVV10 relaxes that. Its edges are the free sheet's in HSE06, each moved as spin–orbit coupling moves r²SCAN's. The code is our DFT code, but for the crystal, the spin–orbit shifts and the glass's ε∞, which are VASP's.", "check_against_measurements": {"summary": "This method failed its check, against 20 barriers for holes by photoemission on MoS₂ and WS₂ of one or more layers. A change of insulator was 1.31 eV off (root mean square), where 0.5 was allowed and predicting no change gives 1.28. The values were 1.0 eV off, and the worst, one each of TiO₂ and ZnO, 2.5 eV. Three changes of channel on silica were 0.95 eV off, against 0.57. Six conduction edges by internal photoemission were from 0.4 eV too low to 1.4 eV too high. These figures are from before hydrogen was tethered to the anions in the melt. The channel's gap, which the barrier for electrons subtracts, is unchecked, as are the density, the permittivity and the bonds.", "properties": {}}, "known_limit": "Where our DFT code holds a lanthanide's 4f shell in the core, it uses pslibrary's PAW files with an added f projector. That projector was set by agreement with VASP, so a repeat in VASP isn't wholly independent.", "caveats": ["The barriers rest on the dipoles of the film's faces, which the potential and the assumed amount of hydrogen set, and the standard errors leave that out. The potential feels no long-range field, and nothing keeps a film unpolarised. So a stack's barriers are for the film's middle, between faces whose own can differ by 2 eV. An insulator that is grown on a sheet may meet it quite differently, and its screening of the sheet's gap isn't included.", "A stack has a gap if r²SCAN gives it over 0.3 eV at its one k-point. The others are averaged in, and the mean is unsound if they are the majority.", "The learned potential treated Er as Y. DFT has Er with its 4f shell in the core, so the edges leave out any 4f levels.", "By our own rule, a cell is partly crystallised if its cations' strongest Bragg peak is over half a perfect crystal's. Glassy ones have 0.15 to 0.4 of it, and some lie between.", "The hybrid's gaps of these glasses can miss those of real films by about 2 eV either way. Silica's is 9.9 eV against a measured 8.9 (Afanas'ev and Stesmans, 2000).", "The quick quench leaves defects in some films, such as molecules of water, or silicon with under four anions."], "this_stack": {"electron_barrier_ev": 1.17, "hole_barrier_ev": 2.441, "r2scan_gap_at_one_k_point_ev": 2.489}, "mean_of_all_stacks": {"electron_barrier_ev": 1.552, "hole_barrier_ev": 2.058, "percent_with_a_gap": 100.0}, "partly_crystallised": false, "strongest_bragg_peak_of_the_cations": 0.356, "closest_pair_across_without_hydrogen": {"atoms": "S–O", "angstrom": 3.02}, "hydrogens_on_no_anion": 0, "oxygens_with_two_or_more_hydrogens": 1, "quench_ps": 14.4, "structure_from_learned_potential": {"lattice_angstrom": [[10.97, 0.0, 0.0], [-5.485, 9.5, 0.0], [0.0, 0.0, 24.226]], "sites_fractional": [["W", 0.1618, 0.6581, 0.0435], ["S", 0.8294, 0.3254, 0.9793], ["S", 0.8269, 0.3238, 0.1085], ["W", 0.3279, 0.9912, 0.042], ["S", 0.9954, 0.6578, 0.9793], ["S", 0.9958, 0.6589, 0.1082], ["W", 0.162, 0.1583, 0.0434], ["S", 0.8289, 0.8246, 0.9787], ["S", 0.829, 0.825, 0.1081], ["W", 0.3288, 0.4913, 0.044], ["S", 0.9955, 0.159, 0.9793], ["S", 0.9954, 0.1578, 0.1082], ["W", 0.4955, 0.8244, 0.043], ["S", 0.1619, 0.4908, 0.9795], ["S", 0.1628, 0.493, 0.1086], ["W", 0.4958, 0.3254, 0.0433], ["S", 0.1608, 0.9922, 0.9783], ["S", 0.1631, 0.9921, 0.1075], ["W", 0.6626, 0.658, 0.0436], ["S", 0.3287, 0.3253, 0.9793], ["S", 0.3293, 0.3246, 0.1082], ["W", 0.8291, 0.991, 0.0433], ["S", 0.495, 0.657, 0.9792], ["S", 0.4958, 0.6588, 0.108], ["W", 0.6628, 0.1579, 0.043], ["S", 0.3284, 0.8234, 0.9784], ["S", 0.3289, 0.827, 0.1065], ["W", 0.8283, 0.4913, 0.044], ["S", 0.4968, 0.1594, 0.9783], ["S", 0.4945, 0.1566, 0.1059], ["W", 0.9953, 0.8249, 0.0434], ["S", 0.6625, 0.4913, 0.9789], ["S", 0.6612, 0.491, 0.1082], ["W", 0.9949, 0.3247, 0.0442], ["S", 0.6624, 0.9911, 0.9785], ["S", 0.6617, 0.9905, 0.1074], ["O", 0.1398, 0.506, 0.6612], ["Er", 0.4713, 0.727, 0.6232], ["Ta", 0.6636, 0.9885, 0.5256], ["O", 0.3664, 0.7417, 0.2178], ["O", 0.1689, 0.0922, 0.4515], ["O", 0.8454, 0.0204, 0.5029], ["O", 0.4261, 0.3572, 0.7247], ["Ta", 0.0882, 0.2729, 0.808], ["Er", 0.3789, 0.0047, 0.6336], ["O", 0.4321, 0.3875, 0.5158], ["O", 0.9101, 0.9376, 0.412], ["O", 0.3609, 0.5658, 0.3095], ["O", 0.8505, 0.7869, 0.6665], ["O", 0.2062, 0.3053, 0.6269], ["O", 0.4422, 0.8602, 0.316], ["O", 0.1508, 0.7396, 0.3589], ["O", 0.0015, 0.235, 0.4019], ["O", 0.8897, 0.0444, 0.6496], ["Ta", 0.159, 0.8892, 0.757], ["Ta", 0.11, 0.5519, 0.5868], ["O", 0.5167, 0.4479, 0.822], ["Ta", 0.5301, 0.8827, 0.248], ["O", 0.6688, 0.6648, 0.7489], ["O", 0.9111, 0.2171, 0.8435], ["O", 0.9084, 0.7747, 0.3333], ["O", 0.9227, 0.3693, 0.6034], ["Er", 0.7855, 0.689, 0.4157], ["Ta", 0.7976, 0.232, 0.7817], ["O", 0.7081, 0.4244, 0.572], ["Ta", 0.5191, 0.5596, 0.3337], ["O", 0.6765, 0.8612, 0.5812], ["Er", 0.4606, 0.2211, 0.7816], ["O", 0.2876, 0.5881, 0.5604], ["Ta", 0.8615, 0.8903, 0.6044], ["O", 0.732, 0.1714, 0.5377], ["O", 0.387, 0.4259, 0.3967], ["O", 0.6361, 0.477, 0.3649], ["O", 0.5045, 0.2035, 0.3362], ["Er", 0.2281, 0.6458, 0.2945], ["O", 0.3966, 0.2281, 0.6204], ["O", 0.3659, 0.8092, 0.6784], ["O", 0.5981, 0.1675, 0.6317], ["Er", 0.3283, 0.4992, 0.4786], ["O", 0.5289, 0.5425, 0.6078], ["Er", 0.1197, 0.941, 0.379], ["O", 0.6116, 0.8636, 0.6938], ["O", 0.0395, 0.6749, 0.7322], ["Er", 0.5524, 0.0427, 0.3732], ["Ta", 0.3863, 0.9729, 0.492], ["O", 0.773, 0.379, 0.284], ["O", 0.5216, 0.2827, 0.2164], ["O", 0.3765, 0.3369, 0.2941], ["Ta", 0.39, 0.3806, 0.6494], ["Er", 0.1954, 0.5983, 0.7419], ["O", 0.8058, 0.2607, 0.7032], ["O", 0.2174, 0.5595, 0.4197], ["O", 0.1539, 0.1835, 0.8562], ["O", 0.3488, 0.0026, 0.4165], ["O", 0.014, 0.5488, 0.5169], ["O", 0.0788, 0.0861, 0.3253], ["O", 0.4645, 0.169, 0.5009], ["O", 0.5503, 0.953, 0.4606], ["Er", 0.049, 0.7875, 0.5348], ["O", 0.6931, 0.4928, 0.4713], ["Ta", 0.7458, 0.3418, 0.6345], ["O", 0.963, 0.8409, 0.7682], ["O", 0.7991, 0.5446, 0.8007], ["O", 0.0104, 0.3885, 0.7672], ["Er", 0.0063, 0.2714, 0.6698], ["O", 0.2543, 0.0482, 0.8043], ["O", 0.1327, 0.275, 0.504], ["O", 0.0038, 0.7601, 0.4448], ["O", 0.5727, 0.6551, 0.4925], ["O", 0.6809, 0.8556, 0.2532], ["O", 0.4827, 0.0631, 0.7307], ["O", 0.6415, 0.7353, 0.3643], ["O", 0.4749, 0.9183, 0.5626], ["O", 0.812, 0.7165, 0.5529], ["O", 0.8227, 0.924, 0.8356], ["O", 0.0732, 0.4226, 0.3065], ["Er", 0.2584, 0.1759, 0.542], ["O", 0.0242, 0.1537, 0.7476], ["Ta", 0.0077, 0.1191, 0.4559], ["Ta", 0.4921, 0.8972, 0.7418], ["O", 0.1209, 0.7158, 0.6066], ["Ta", 0.5975, 0.3594, 0.2869], ["O", 0.2882, 0.8196, 0.7777], ["O", 0.7489, 0.4757, 0.6862], ["O", 0.6131, 0.5451, 0.2698], ["O", 0.2633, 0.9734, 0.5519], ["O", 0.583, 0.0683, 0.2211], ["O", 0.6929, 0.0303, 0.7758], ["O", 0.4543, 0.7164, 0.7829], ["O", 0.3958, 0.5564, 0.6927], ["Ta", 0.4738, 0.5575, 0.7649], ["Er", 0.1863, 0.32, 0.3383], ["Er", 0.5028, 0.2983, 0.4229], ["O", 0.0354, 0.9772, 0.5684], ["O", 0.9287, 0.4858, 0.4141], ["Ta", 0.1068, 0.6436, 0.4274], ["Ta", 0.8445, 0.6341, 0.7378], ["O", 0.2318, 0.7792, 0.4846], ["O", 0.665, 0.2626, 0.812], ["Er", 0.8691, 0.3182, 0.3506], ["Er", 0.7992, 0.3702, 0.4919], ["Er", 0.8174, 0.9221, 0.7355], ["O", 0.685, 0.2447, 0.4189], ["O", 0.2048, 0.9715, 0.6903], ["O", 0.7475, 0.0873, 0.3318], ["O", 0.2637, 0.4439, 0.7922], ["Er", 0.8389, 0.9502, 0.3247], ["Ta", 0.6235, 0.5462, 0.5354], ["H", 0.6732, 0.148, 0.2307], ["H", 0.8855, 0.7033, 0.3057], ["H", 0.3719, 0.3512, 0.2549], ["H", 0.515, 0.1965, 0.2031], ["H", 0.8916, 0.9041, 0.8513], ["H", 0.6192, 0.4891, 0.8271], ["H", 0.1895, 0.12, 0.844], ["H", 0.832, 0.0064, 0.8546]]}, "structure_after_r2scan": {"lattice_angstrom": [[10.97, 0.0, 0.0], [-5.485, 9.5, 0.0], [0.0, 0.0, 24.226]], "sites_fractional": [["W", 0.1538, 0.6219, 0.025], ["S", 0.8201, 0.2889, 0.961], ["S", 0.82, 0.2885, 0.0906], ["W", 0.3203, 0.9553, 0.025], ["S", 0.9867, 0.6217, 0.9603], ["S", 0.9878, 0.6223, 0.0901], ["W", 0.154, 0.1222, 0.0257], ["S", 0.8204, 0.7886, 0.9606], ["S", 0.8204, 0.7878, 0.0902], ["W", 0.3206, 0.455, 0.0253], ["S", 0.9862, 0.121, 0.9615], ["S", 0.9869, 0.1217, 0.0906], ["W", 0.4867, 0.7882, 0.0252], ["S", 0.1531, 0.4541, 0.9603], ["S", 0.154, 0.4556, 0.09], ["W", 0.4878, 0.2891, 0.0257], ["S", 0.1535, 0.956, 0.9603], ["S", 0.154, 0.955, 0.0901], ["W", 0.6536, 0.6216, 0.0252], ["S", 0.3216, 0.2883, 0.9611], ["S", 0.3209, 0.2891, 0.0905], ["W", 0.82, 0.9547, 0.0258], ["S", 0.4868, 0.6215, 0.9603], ["S", 0.487, 0.6218, 0.0901], ["W", 0.6537, 0.1219, 0.0256], ["S", 0.3204, 0.7886, 0.9602], ["S", 0.3203, 0.7888, 0.0898], ["W", 0.8203, 0.4555, 0.0256], ["S", 0.4877, 0.1225, 0.9605], ["S", 0.4866, 0.1215, 0.09], ["W", 0.9872, 0.7886, 0.0252], ["S", 0.654, 0.4552, 0.9605], ["S", 0.654, 0.4559, 0.0904], ["W", 0.9865, 0.2882, 0.0257], ["S", 0.654, 0.9555, 0.9606], ["S", 0.6531, 0.9544, 0.0902], ["O", 0.1298, 0.5214, 0.6688], ["Er", 0.4772, 0.7505, 0.6273], ["Ta", 0.6658, 0.0116, 0.5329], ["O", 0.3578, 0.7163, 0.2308], ["O", 0.1318, 0.0362, 0.4715], ["O", 0.8618, 0.0604, 0.5172], ["O", 0.4422, 0.3894, 0.7179], ["Ta", 0.085, 0.2968, 0.8094], ["Er", 0.3871, 0.0301, 0.6405], ["O", 0.4305, 0.4115, 0.5486], ["O", 0.8766, 0.9289, 0.4247], ["O", 0.3522, 0.5512, 0.3235], ["O", 0.8493, 0.8048, 0.6714], ["O", 0.2095, 0.3301, 0.622], ["O", 0.4401, 0.8625, 0.3236], ["O", 0.1514, 0.7371, 0.3681], ["O", 0.9928, 0.2311, 0.4106], ["O", 0.8825, 0.0591, 0.652], ["Ta", 0.162, 0.9131, 0.7596], ["Ta", 0.1161, 0.5724, 0.5933], ["O", 0.5071, 0.4592, 0.8186], ["Ta", 0.5217, 0.8676, 0.2556], ["O", 0.668, 0.6894, 0.7515], ["O", 0.8975, 0.2143, 0.8438], ["O", 0.9105, 0.7793, 0.3463], ["O", 0.9323, 0.3838, 0.6028], ["Er", 0.772, 0.6863, 0.4269], ["Ta", 0.7994, 0.2545, 0.7843], ["O", 0.7319, 0.4574, 0.5793], ["Ta", 0.5156, 0.5497, 0.3422], ["O", 0.6762, 0.8757, 0.5827], ["Er", 0.4621, 0.2471, 0.7757], ["O", 0.2961, 0.6101, 0.5672], ["Ta", 0.8622, 0.9042, 0.6087], ["O", 0.7202, 0.1913, 0.547], ["O", 0.3948, 0.4237, 0.4097], ["O", 0.6467, 0.4821, 0.3709], ["O", 0.5645, 0.2186, 0.3375], ["Er", 0.2239, 0.6346, 0.3066], ["O", 0.3856, 0.2338, 0.6293], ["O", 0.3664, 0.829, 0.6802], ["O", 0.6044, 0.2047, 0.6414], ["Er", 0.3412, 0.5035, 0.4872], ["O", 0.5685, 0.5922, 0.617], ["Er", 0.12, 0.9284, 0.3921], ["O", 0.6114, 0.8815, 0.696], ["O", 0.04, 0.6972, 0.7411], ["Er", 0.5613, 0.0394, 0.3805], ["Ta", 0.3899, 0.9961, 0.4982], ["O", 0.8197, 0.4344, 0.2941], ["O", 0.5585, 0.2858, 0.2241], ["O", 0.3808, 0.3189, 0.3146], ["Ta", 0.4002, 0.4091, 0.64], ["Er", 0.1905, 0.6172, 0.7487], ["O", 0.8334, 0.2895, 0.7059], ["O", 0.2283, 0.5696, 0.4324], ["O", 0.155, 0.208, 0.8551], ["O", 0.3699, 0.0373, 0.4185], ["O", 0.0294, 0.564, 0.519], ["O", 0.0805, 0.0823, 0.3478], ["O", 0.4448, 0.1902, 0.5041], ["O", 0.5505, 0.9645, 0.468], ["Er", 0.0575, 0.8184, 0.5363], ["O", 0.6823, 0.4815, 0.4789], ["Ta", 0.7644, 0.368, 0.6425], ["O", 0.9665, 0.8704, 0.7702], ["O", 0.7958, 0.5783, 0.8098], ["O", 0.0075, 0.4251, 0.7866], ["Er", 0.0161, 0.2818, 0.665], ["O", 0.2603, 0.0802, 0.8034], ["O", 0.1622, 0.2788, 0.4971], ["O", 0.9864, 0.7444, 0.4508], ["O", 0.5826, 0.6499, 0.4918], ["O", 0.6782, 0.8516, 0.2636], ["O", 0.4754, 0.0783, 0.7321], ["O", 0.6366, 0.7292, 0.3697], ["O", 0.4805, 0.9458, 0.5692], ["O", 0.8217, 0.7399, 0.5539], ["O", 0.8147, 0.9406, 0.8335], ["O", 0.0751, 0.4132, 0.3196], ["Er", 0.2556, 0.1819, 0.5503], ["O", 0.0189, 0.1848, 0.7471], ["Ta", 0.0004, 0.1089, 0.4625], ["Ta", 0.4888, 0.913, 0.7442], ["O", 0.111, 0.7306, 0.6082], ["Ta", 0.6342, 0.3813, 0.2923], ["O", 0.2896, 0.8414, 0.7814], ["O", 0.7652, 0.4989, 0.6945], ["O", 0.6025, 0.5395, 0.2753], ["O", 0.2715, 0.9881, 0.5602], ["O", 0.5643, 0.037, 0.2155], ["O", 0.6885, 0.0513, 0.7751], ["O", 0.4428, 0.7268, 0.7804], ["O", 0.3929, 0.572, 0.688], ["Ta", 0.4709, 0.5708, 0.7602], ["Er", 0.1876, 0.3174, 0.3553], ["Er", 0.5181, 0.2927, 0.422], ["O", 0.0431, 0.9952, 0.5796], ["O", 0.9325, 0.4773, 0.4206], ["Ta", 0.1038, 0.6386, 0.4375], ["Ta", 0.846, 0.6606, 0.7454], ["O", 0.2327, 0.814, 0.4835], ["O", 0.664, 0.2891, 0.8082], ["Er", 0.8675, 0.3138, 0.3579], ["Er", 0.8086, 0.385, 0.4991], ["Er", 0.8149, 0.9442, 0.7368], ["O", 0.6902, 0.2419, 0.4305], ["O", 0.2014, 0.9814, 0.6911], ["O", 0.7533, 0.0853, 0.3403], ["O", 0.2596, 0.4586, 0.7862], ["Er", 0.836, 0.9434, 0.3356], ["Ta", 0.6384, 0.5611, 0.5454], ["H", 0.6608, 0.1022, 0.2057], ["H", 0.8998, 0.7022, 0.3235], ["H", 0.3687, 0.3018, 0.2752], ["H", 0.5359, 0.1899, 0.2158], ["H", 0.8862, 0.9229, 0.8484], ["H", 0.6086, 0.5047, 0.8277], ["H", 0.1967, 0.1497, 0.8423], ["H", 0.8323, 0.0318, 0.8483]]}, "definitions": "The barrier for holes is the channel's valence edge less the insulator's, and that for electrons is the insulator's conduction edge less the channel's. By our own rule, the glass's valence edge passes over one filled level for every 20 anions, which in oxides usually puts it 0.2 to 0.7 eV under the highest, and with nitrogen can put it further. Its conduction edge passes over up to as many empty levels that are spread over fewer than ten atoms.", "run_times": ["r²SCAN and HSE06 on the channel in our DFT code, 2 runs (3 to 12 atoms): 22 to 28 s each on 16 vCPUs (AMD EPYC, Intel Xeon).", "melt, quench and vibrations of the glass with PET-MAD, 6 runs (96 atoms): 819 to 1,031 s each on 4 vCPUs (Intel Xeon).", "r²SCAN relaxation of the glass in our DFT code, 6 runs (96 atoms): 144 to 791 s each on 16 vCPUs (AMD EPYC, Intel Xeon).", "levels of the glass in our DFT code, once with HSE06 and twice with dielectric-dependent PBE0, 6 runs (96 atoms): 209 to 1,172 s each on 16 vCPUs (AMD EPYC, Intel Xeon).", "melt and quench of the film with PET-MAD, 16 runs (120 atoms): 681 to 2,093 s each on 4 vCPUs (AMD EPYC, Intel Xeon).", "relaxation of the sheet on the film with PET-MAD and D3, 16 runs (156 atoms): 253 to 636 s each on 4 vCPUs (AMD EPYC, Intel Xeon).", "r²SCAN+rVV10 relaxation of the stack in our DFT code, 16 runs (156 atoms): 68 to 209 s each on 16 vCPUs (AMD EPYC, Intel Xeon)."]}